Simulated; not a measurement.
{"formula": "HgSbAs", "space_group": "P3m1", "property": "band gap", "method": {"name": "HSE06, without phonons or spin–orbit coupling, but for the values that name the coupling", "program": "dft", "known_error": "In our tests HSE06 closed several narrow gaps, of up to 0.3 eV, and an optical one of 0.75 eV. A zero can also be false where the real crystal has a lower symmetry."}, "structure": {"cell": {"a": 3.986, "c": 5.601}, "sites": [["Hg", "1a", 0, 0, 0], ["Sb", "1b", "1/3", "2/3", 0.383], ["As", "1c", "2/3", "1/3", 0.6501]], "relaxed_in": "r²SCAN+rVV10", "starting_structure": "a calculated one from the Alexandria database"}, "values": {"band_gap_eV": 0.0, "band_gap_with_spin_orbit_eV": 0.0}, "ground_state": {"method": "r²SCAN+rVV10", "program": "dft", "energy_above_hull_meV_per_atom": 59, "band_gap_eV": 0.0, "band_gap_with_spin_orbit_eV": 0.0, "magnetic_order": "none"}, "notes_on_the_results": {"notes": ["When HSE06 is made self-consistent with spin–orbit coupling, there is still no gap."]}, "run_times": {"this_property": ["HSE06 single point with band energies (3 atoms, 240 k-points, bands at 7 k-points): 56 s on 16 vCPUs (AMD EPYC).", "r²SCAN+SOC single point with band energies (3 atoms, 450 k-points, with a search for the band edges over many further k-points): 26 s on 4 vCPUs (AMD EPYC).", "HSE06+SOC single point with band energies (3 atoms, 240 k-points, bands at 2 k-points): 1.9 min on 16 vCPUs (Intel Xeon).", "r²SCAN single point, 2 runs (3 atoms): 5 s (144 k-points) and 25 s (3,468 k-points) on 4 vCPUs (AMD EPYC).", "r²SCAN single point with band energies (3 atoms, 700 k-points, bands at 377 k-points): 16 s on 4 vCPUs (AMD EPYC).", "Together these used 50 vCPU-minutes."]}}